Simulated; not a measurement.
{"formula": "K3NaTh2O6", "space_group": "C2/c", "property": "point defect", "of": {"defect": "Ho on Na's site"}, "method": {"name": "DD-RSH-CAM supercell at one k-point, with the atoms held where r²SCAN left them after a search in PBEsol, and corrected for its size, with the 4f electrons of Ho held in the core, as many as Ho³⁺ has", "program": "VASP 6.6.1, with our DFT code for the band gap and the permittivities, and pydefect 0.10.1 for the correction", "known_error": "This sort of defect wasn't checked systematically, but donors' levels deeper than 0.1 eV were 0.4 eV from measured ones on average, and anion vacancies' 0.2 eV; any level at which the 4f shell of Ho gains or loses an electron is missing, and so is any charge that needs one."}, "notes": ["Charges from +2 to 0 were calculated, in a supercell of 72 atoms whose images lie 10.9 Å apart. There, at one mean-value k-point, away from Γ, VASP relaxed eleven defect structures with PBEsol, and then, with r²SCAN, the best at each charge that the defect held. A relaxation stops, often at its first step in the second functional, once it is predicted to gain under 4 meV more in the first or 8 meV in the second, and that gain is counted. One that runs out of steps may have up to 50 meV left. The size correction (after Kumagai and Oba) uses a static permittivity of 8.9 to 14.8 by axis.", "The 4f electrons of Ho are held in the core, so any band edge, level or trapping that they would bring is left out.", "Only the nearest neighbours are listed, so longer bonds may be left out.", "The remaining notes are on the crystal's structure and ground state.", "The gap in r²SCAN is typically 20 to 30% too narrow, by our tests.", "With spin–orbit coupling a gap in r²SCAN is usually too narrow, so it needn't be nearer the real one than the gap without."], "caution": "Some of these results are doubtful; see the notes after them.", "structure": {"cell": {"a": 6.292, "b": 10.904, "c": 12.613, "beta": 99.54}, "sites": [["K", "4c", 0.25, 0.25, 0], ["K", "8f", 0.2326, 0.0776, 0.4998], ["Na", "4e", 0, 0.9164, 0.25], ["Th", "4e", 0, 0.2506, 0.25], ["Th", "4e", 0, 0.5833, 0.25], ["O", "8f", 0.0991, 0.4166, 0.1517], ["O", "8f", 0.151, 0.2671, 0.6521], ["O", "8f", 0.1503, 0.0995, 0.1527]], "relaxed_in": "r²SCAN", "starting_structure": "a measured one from the Crystallography Open Database"}, "values": {"host_band_gap_eV": 7.06, "stable_charges": [2, 1, 0], "further_charges_may_be_stable": true, "transition_levels": [{"charges": "+2/+1", "above_valence_band_eV": 6.28, "below_conduction_band_eV": 0.78}, {"charges": "+1/0", "above_valence_band_eV": null, "below_conduction_band_eV": null}]}, "ground_state": {"method": "r²SCAN", "program": "our DFT code", "energy_above_hull_meV_per_atom": 3, "magnetic_order": "none"}, "notes_on_the_results": {"notes": ["VASP then ran DD-RSH-CAM on three of the defect's structures and on the perfect cell, with the atoms held. Those are the states that were stable in r²SCAN or might become so, and the hybrid hasn't tested any other charge. The valence-band top is the perfect cell's highest level, moved by r²SCAN's step from its k-point to the true top, and the gap of 7.1 eV is DD-RSH-CAM's by our DFT code. These values leave out spin–orbit coupling, which narrows the ground state's gap by 0.22 eV. DD-RSH-CAM's share of exact exchange falls from 100% at short range to 31% at long range, which is the inverse of the crystal's electronic permittivity, and is half way between at 0.4 Å. Where a band edge is made of f levels, DD-RSH-CAM's gap can be far too wide. In our tests of CeO₂ and ThO₂, whose f shells are empty, it is 5.0 and 7.3 eV, where HSE06 gives 3.6 and 6.1.", "As the Fermi level rises through the gap, the defect's charge goes from +2 to +1, then 0. (+2/+1) lies 6.28 eV above the valence-band top and 0.78 eV below the conduction-band bottom. (+1/0) isn't settled: at a charge of 0, a further electron may well be held like the one before it, but this method can't show by how much. It isn't known whether the defect can turn negative.", "Counting from the valence-band top, the study from r²SCAN's energies, in HSE06's gap of 5.3 eV, has (+2/+1) at 4.35 eV; (+1/0) not settled. That puts (+2/+1) 0.92 eV below HSE06's conduction-band bottom. That study's energy at a charge of +1 isn't plain r²SCAN's, whose self-interaction tends to spread a carrier. The trapped electron's energy is taken from its orbital, as calculated in the same structure without that carrier.", "At a charge of +2, it has 6 O at 2.32 Å, where Na had 6 O at 2.61 Å. At a charge of +1, with one unpaired electron and 59% of the atoms' spin on one Ho, it has 6 O at 2.40 Å, where Na had 6 O at 2.61 Å.", "With self-interaction taken out, the study in r²SCAN traps an electron 0.92 eV from the conduction-band bottom, at a charge of +1. Methods can differ by half an eV or more on such a carrier, even on one structure."]}, "run_times": {"this_property": ["Our DFT code, r²SCAN DFPT permittivity and Born charges with their ground state (24 atoms, 30 k-points, further k-points of its own for the field's response): 28 s on 16 vCPUs (AMD EPYC).", "Our DFT code, RPA@r²SCAN dielectric matrix at one q-point with its ground state (24 atoms, 3 k-points, 1,780 empty bands, 150 eV screening cutoff): 1.7 min on 16 vCPUs (Intel Xeon).", "Our DFT code, DD-RSH-CAM single point (24 atoms, 12 k-points): 1.7 min on 16 vCPUs (Intel Xeon).", "Our DFT code, DD-RSH-CAM's screened stand-in single point with band energies (24 atoms, 12 k-points, bands at 1 k-point): 2.5 min on 16 vCPUs (Intel Xeon).", "Our DFT code, r²SCAN single point (24 atoms, 30 k-points): 11 s on 4 vCPUs (AMD EPYC).", "Our DFT code, HSE06 single point with band energies (24 atoms, 12 k-points, bands at 1 k-point): 1.8 min on 16 vCPUs (Intel Xeon).", "Our DFT code, r²SCAN single point with band energies (24 atoms, 50 k-points, bands at 4 k-points): 15 s on 16 vCPUs (Intel Xeon).", "Our DFT code, r²SCAN DFPT Γ-point phonons, permittivity and Born charges with their ground state (24 atoms, 30 k-points, further k-points of its own for the field's response): 64 s on 16 vCPUs (AMD EPYC).", "pydefect, finite-size charge corrections, 18 runs: 2 to 7 s each on 4 vCPUs (AMD EPYC), summing to 59 s.", "Its runs, timed or not, include those on the perfect crystal, and the semilocal search for the defect's structures."]}}